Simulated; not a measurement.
{"formula": "La2ZnPtO6", "space_group": "P2_1/c", "property": "vacancy", "of": {"defect": "Zn vacancy", "charge": 0}, "method": {"name": "r²SCAN supercell, relaxed in a fixed cell", "program": "dft", "known_error": "In 25 pure metals the vacancy's energy was 0.3 eV from the measured one on average and up to 1.1 eV off, and five vacancies other than O's in compounds with a gap were 0.2 to 1.1 eV too low; no alloy or metallic compound was checked, and of magnetic compounds only two oxides, whose O vacancies were 0.3 and 0.9 eV too high."}, "notes": ["It is in a supercell of 80 atoms that repeats every 11.2 Å.", "In the compound the chemical potential of Zn is at most its element's, and wherever it is lower, the vacancy costs less by as much.", "Only the neutral defect was calculated, though in a crystal with a gap a charged one may cost less.", "The values leave out spin–orbit coupling.", "The remaining notes are on the crystal's structure and ground state.", "The gap of an oxide of Zn, Cd, In or tetravalent Sn in r²SCAN is often half the real one."], "caution": "Some of these results are doubtful; see the notes after them.", "structure": {"cell": {"a": 5.591, "b": 5.7, "c": 9.703, "beta": 125.19}, "sites": [["La", "4e", 0.2607, 0.0494, 0.7495], ["Zn", "2a", 0, 0, 0], ["Pt", "2d", 0.5, 0, 0.5], ["O", "4e", 0.1648, 0.0213, 0.2525], ["O", "4e", 0.2553, 0.7037, 0.0464], ["O", "4e", 0.3462, 0.2106, 0.0475]], "relaxed_in": "r²SCAN", "starting_structure": "a calculated one from the Open Quantum Materials Database"}, "values": {"formation_energy_with_its_atom_put_in_its_element_eV": 4.25, "the_same_with_no_atom_moved_eV": 5.37, "element_as": "hcp Zn (space group P6_3/mmc)", "change_of_net_moment_muB": 0.0}, "ground_state": {"method": "r²SCAN", "program": "dft", "energy_above_hull_meV_per_atom": 0, "magnetic_order": "none"}, "notes_on_the_results": {"notes": ["Relaxing moves the nearest atoms: 6 O by 0.08 Å outwards on average.", "The crystal's gap in r²SCAN is 2.10 eV, and the vacancy leaves 2.0 holes in the valence band or near it. Electrons or holes crowd the band of so small a cell, and an estimate of that, 0.08 eV, has been taken off the energy.", "Many real oxides, nitrides and halides trap a hole on one or two anions beside a cation's vacancy, and a functional without exact exchange tends to spread it. So such a vacancy's empty levels may lie much deeper in the gap, and nothing here shows that it is a shallow acceptor.", "A learned potential (PET-OMat) gave DFT its first guess, and found no other low minimum by pushing the atoms around this vacancy. Four further starting structures for DFT had a new bond between two of the vacancy's anions. Those gave no clearly lower form. Also relaxed: the same site from a starting structure with bonded anions, 2.46 eV higher (its largest move is O's 1.19 Å and its shortest new contact is O–O at 1.46 Å)."]}, "run_times": {"this_property": ["The learned potential PET-OMat, relaxations of a supercell with a vacancy (79 atoms, 1 defect position): 53 s on 16 vCPUs (AMD EPYC).", "r²SCAN relaxation in a fixed cell, 6 runs (6 k-points): from 22 s (79 atoms, 5 steps) to 56 s (79 atoms, 8 steps) on 16 vCPUs (AMD EPYC), summing to 4.0 min.", "r²SCAN single point, 12 runs (79 atoms): from 14 s (6 k-points) to 58 s (6 k-points, spin-polarised) on 16 vCPUs (AMD EPYC), summing to 7.7 min.", "r²SCAN single point, 2 runs (20 atoms): 13 s (24 k-points) and 20 s (64 k-points) on 4 vCPUs (AMD EPYC).", "Together these used 3.4 vCPU-hours.", "Its runs, timed or not, include those on the perfect crystal, but not any shared ones behind its element's energy."]}}